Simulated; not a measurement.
{"formula": "MnPd7", "space_group": "Cmmm", "property": "magnetic moments under pressure", "method": {"name": "r²SCAN, from cells of slightly less and more volume with the shape and atoms relaxed, at 0 K", "program": "dft", "known_error": "In our tests of r²SCAN on three strongly magnetic metals, the net moment's fall with pressure was within 12% of the measured one in two of them, but three times too small in YFe₂, and in 29 crystals whose d ln m/d ln V was 1 or more, another meta-GGA found no magnetic order in half, and typically differed by a factor of two in the rest."}, "notes": ["The remaining notes are on the crystal's structure and ground state.", "r²SCAN can give a metal moments that are too large, or that the real one lacks, and can choose the wrong order."], "structure": {"cell": {"a": 5.518, "b": 11.062, "c": 3.913}, "sites": [["Mn", "2a", 0, 0, 0], ["Pd", "2b", 0.5, 0, 0], ["Pd", "4i", 0, 0.2464, 0], ["Pd", "8q", 0.2491, 0.1241, 0.5]], "relaxed_in": "r²SCAN", "starting_structure": "a guess, made by putting other elements into another crystal's structure, and relaxing or resizing it with learned potentials"}, "values": {"log_moment_slope_with_log_volume": 0.25, "hydrostatic_bulk_modulus_GPa": 173}, "ground_state": {"method": "r²SCAN", "program": "dft", "energy_above_hull_meV_per_atom": 3, "magnetic_order": "ferromagnetic"}, "notes_on_the_results": {"notes": ["With 2% less and more volume (steps of 0.02 in ln V), and the shape and atoms relaxed, in the same magnetic order, the pressure changes by +3.64 and −3.27 GPa, which is a bulk modulus of 173 GPa. Each 1% of volume changes a by 0.33%, b by 0.34% and c by 0.33%.", "The integral of the spin density's size, which is 0.87 μB per atom, changes by −0.55% when squeezed and by +0.43% when stretched, so d ln m/d ln V is 0.25. The net moment changes by −0.033 and +0.024 μB per formula unit."]}, "run_times": {"this_property": ["r²SCAN relaxation in a fixed cell, 8 runs (8 atoms, 864 k-points, spin-polarised): from 16 s (1 step) to 30 s (3 steps) on 16 vCPUs (AMD EPYC), summing to 2.9 min."]}}